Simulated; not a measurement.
{"formula": "SrNiO3", "space_group": "P6_3/mmc", "property": "core-level binding energy in X-ray photoemission", "of": {"line": "Sr 3d5/2"}, "method": {"name": "HSE06 without the valence electrons' spin–orbit coupling, with a core electron taken out of one atom in a supercell of 60 atoms, and the valence electrons relaxed (ΔSCF)", "program": "dft", "known_error": "In our tests without moments, this calculation in HSE06 put 15 measured lines of elements past Ti too low by 0.4 to 2.8 eV, so only differences between one element's crystals should be set against measurements."}, "notes": ["The hole leaves the supercell charged. The DFT code adds 0.41 eV for its periodic images, with the electrons' permittivity of 4.6 to 8.1 that it gives in r²SCAN.", "Counted from the valence band's top, an energy tells as much of that top as of the atom's charge, and a spectrum that is counted from the Fermi level would lie higher.", "The energies are the calculation's own, with no measured line to set their scale. In the supercell, the DFT code's search for a lower state of the electrons was off. Satellites, vibrations and surfaces are left out.", "The remaining notes are on the crystal's structure and ground state.", "In a compound of low-spin Fe, Co or Ni without moments, the gap in r²SCAN+U can be too wide as well as too narrow."], "caution": "The crystal's structure or ground state is in some doubt; see the notes after the results.", "values": {"binding_energy_from_the_valence_band_top_eV": 129.74, "counted_from": "the valence band's top"}, "structure": {"cell": {"a": 5.379, "c": 4.735}, "sites": [["Sr", "2c", "1/3", "2/3", 0.25], ["Ni", "2a", 0, 0, 0], ["O", "6h", 0.8459, 0.6918, 0.25]], "relaxed_in": "r²SCAN+U (U = 2.4 eV on Ni)", "starting_structure": "a calculated one from the Materials Cloud three-dimensional crystals database, as copied in the data set Massive Atomic Diversity"}, "ground_state": {"method": "r²SCAN+U", "program": "dft", "energy_above_hull_meV_per_atom": 17, "magnetic_order": "none"}, "notes_on_the_results": {"notes": ["The same calculation in plain r²SCAN gives 132.02 eV. Part of that difference is the core's own, and alike in all of the element's crystals.", "The remaining notes are on the crystal's structure and ground state.", "The crystal lies 17 meV per atom above another structure of this formula, one from our own calculations in space group Pnma."]}, "run_times": {"this_property": ["HSE06 single point (10 atoms, 162 k-points): 19 s on 16 vCPUs (AMD EPYC).", "r²SCAN DFPT permittivity and Born charges with their ground state (10 atoms, 6×6×6 k-mesh, 6×6×6 k-mesh for the density and further k-points of its own for the field's response): 9 s on 16 vCPUs (AMD EPYC).", "pydefect, image-charge correction: 2 s on 4 vCPUs (AMD EPYC).", "HSE06 ΔSCF core-level binding energy from a ground state and a spin-polarised core-hole run (60 atoms, 3×3×3 k-mesh): 13 min on 32 vCPUs (AMD EPYC).", "r²SCAN+U single point (10 atoms, 162 k-points): 7 s on 4 vCPUs (AMD EPYC).", "r²SCAN single point (10 atoms, 162 k-points): 6 s on 4 vCPUs (AMD EPYC).", "r²SCAN ΔSCF core-level binding energy from a ground state and a spin-polarised core-hole run (60 atoms, 3×3×3 k-mesh): 82 s on 16 vCPUs (AMD EPYC).", "Together these used 7.3 vCPU-hours."]}}